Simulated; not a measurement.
{"formula": "TaI2Cl3", "space_group": "P-1", "property": "point defect", "of": {"defect": "interstitial Ta"}, "method": {"name": "r²SCAN+rVV10 supercell at one k-point, searched from several starting structures in PBEsol, corrected for its size, and set against HSE06's band edges", "program": "VASP 6.6.1, with our DFT code for the band edges and the permittivity, and pydefect 0.10.1 for the correction"}, "notes": ["Charges from +5 to −1 were calculated, in a supercell of 48 atoms whose images lie 12.0 Å apart. There, at one mean-value k-point, away from Γ, VASP relaxed 30 defect structures with PBEsol, and then, with r²SCAN+rVV10, the best at each charge that the defect held. A relaxation stops, often at its first step in the second functional, once it is predicted to gain under 4 meV more in the first or 8 meV in the second, and that gain is counted. One that runs out of steps may have up to 50 meV left. The size correction (after Kumagai and Oba) uses a static permittivity of 4.9 to 8.1 by axis.", "Each charge's spin was chosen at a k-point that splits degenerate levels, and in PBEsol unless another came close there, so a higher one may be the true one. Only its likeliest places were calculated, so a lower one may have been missed. Only the nearest neighbours are listed, so longer bonds may be left out.", "The remaining notes are on the crystal's structure and ground state.", "With spin–orbit coupling a gap in r²SCAN+rVV10 is usually too narrow, so it needn't be nearer the real one than the gap without."], "caution": "Some of these results are doubtful; see the notes after them.", "values": {"stable_charges": null, "transition_levels": null, "formation_energy_with_fermi_level_at_valence_band_top_eV": null, "formation_energy_with_fermi_level_in_mid_gap_eV": null}, "structure": {"cell": {"a": 6.223, "b": 6.971, "c": 10.429, "alpha": 109.41, "beta": 91.84, "gamma": 112.48}, "sites": [["Ta", "2i", 0.1092, 0.2384, 0.2195], ["I", "2i", 0.2911, 0.1741, 0.9622], ["I", "2i", 0.4962, 0.6072, 0.3456], ["Cl", "2i", 0.0983, 0.783, 0.6057], ["Cl", "2i", 0.0779, 0.5803, 0.8567], ["Cl", "2i", 0.2706, 0.0045, 0.2522]], "relaxed_in": "r²SCAN+rVV10", "starting_structure": "a calculated one from the Open Quantum Materials Database"}, "ground_state": {"method": "r²SCAN+rVV10", "program": "our DFT code", "energy_above_hull_meV_per_atom": 15, "magnetic_order": "none"}, "notes_on_the_results": {"notes": ["The band edges are HSE06's, by our DFT code, 2.4 eV apart. Aligned by the mean electrostatic potential, HSE06's valence-band top lies 0.35 eV below r²SCAN+rVV10's, and its conduction-band bottom 0.25 eV above r²SCAN+rVV10's, whose gap is 1.85 eV with the supercell's settings. These values leave out spin–orbit coupling, which narrows the ground state's gap by 0.23 eV. Unless it is said below, a deep level stays put while those edges move, so its depth changes by that edge's shift.", "The defect's levels aren't settled, since at a charge of +1 the whole cell rearranged. Started from the same rearrangement, the perfect supercell gains nothing that matters in PBEsol, so the rearrangement is the defect's own, and reaches too far for this cell.", "The study goes on without counting those runs of the defect, so none of the numbers below is settled. As the Fermi level rises through the gap, the defect's charge goes from +4 to +3, then +2, then 0. (+4/+3) lies 0.07 eV above the valence-band top and 2.38 eV below the conduction-band bottom. (+3/+2) lies 1.02 eV above the valence-band top and 1.42 eV below the conduction-band bottom. (+2/0) lies 1.48 eV above the valence-band top and 0.97 eV below the conduction-band bottom. It takes more than one electron at once (negative U), and there the charge +1 lies 0.33 eV higher. At a charge of 0 the electron has a wide orbital made of the band's own states, so that electron's energy is counted from the conduction-band bottom, and moves with it from r²SCAN to HSE06.", "At a charge of +3, it has 4 Cl at 2.27 to 2.48 Å and 2 I at 2.83 to 2.91 Å, and 2 Cl atoms have moved 1.6 Å towards it. At a charge of +2, with one unpaired electron and 75% of the atoms' spin on three Ta, it has 4 Cl at 2.28 to 2.50 Å and 2 I at 2.82 to 2.92 Å, and 2 Cl atoms have moved 1.5 to 1.6 Å towards it. At a charge of +4, with one unpaired electron and 79% of the atoms' spin on two Ta, it has 4 Cl at 2.26 to 2.51 Å and 2 I at 2.74 to 2.94 Å, and 2 Cl atoms have moved 1.4 to 1.5 Å towards it. At a charge of 0, with one unpaired electron and 77% of the atoms' spin on three Ta, it has 3 Cl at 2.40 to 2.54 Å and 3 I at 2.82 to 3.05 Å.", "Formation energy, not settled: 2.46 eV with the Fermi level in mid-gap (−1.07 eV at the valence-band top and 2.97 eV at the conduction-band bottom), with a chemical potential, counted from the element at 0 K, of −1.59 eV for Ta, in equilibrium with solid TaCl₅ from the Materials Project, solid TaI₅ from the Materials Project and solid TaI₂Cl₂ from the Materials Project. By these energies the crystal can't form from Cl₂ and I₂ at 1000 K and 1 bar (−1.20 eV for Cl and −1.06 eV for I), so, of the growths that its competing phases allow, the one that needs the least of those gases is taken, whether or not it is the best. Where the energy is below zero, the defect would form until it had moved the Fermi level. These energies put the crystal 15 meV per atom above its competing phases of other formulas, which is within the functional's error, so it is taken as level with them, which narrows the chemical potentials' range or fixes them.", "At a charge of +1 the defect can capture an electron from the conduction-band bottom, which frees 1.30 eV. Its luminescence isn't settled, since its levels aren't, so these numbers are only for information. The atoms then rearrange, by 66.8 amu^½ Å in mass-weighted distance, and give 0.92 eV to phonons, so the emission peaks at 0.38 eV. Of that relaxation, 0.07 eV is the correction for the cell's size, mostly for the ions' polarisation beyond it. The motion and its forces are only those within the cell. An atom moves by 1.5 Å or more, so that distance is too long if a like site lies nearer. By the forces that set off that motion, the phonons' mean energy is 9 meV, and so the Huang–Rhys factor is 104. That makes the band 0.21 eV wide at half its height in the cold, and 0.52 eV at 300 K. The two states' parabolas cross 0.04 eV up, which is the classical barrier to capture without light. Any error in HSE06's gap passes into these energies. This capture is at the level (+1/0), 1.14 eV above the valence-band top and 1.30 eV below the conduction-band bottom. That isn't among the levels above, since the state at a charge of +1 misses being stable by 0.33 eV where it comes nearest. In that state, it has 4 Cl at 2.31 to 2.53 Å and 2 I at 2.77 Å, and 2 Cl atoms have moved 0.6 to 0.7 Å towards it.", "At a charge of +5, +2 and +1 at least one starting structure didn't settle, or rearranged the whole cell, and is left out. Where Ta has a partly filled d or f shell, its levels are less sure, since r²SCAN misplaces such a shell. That near the valence-band top, and at so high a charge, (+4/+3) may not lie in the gap at all, given the error of the correction for the cell's size.", "These further numbers aren't settled. Another state at a charge of +1 isn't counted, since the whole cell rearranged. If it is counted, then by r²SCAN+rVV10's own states, at +5, +4, +3, +2, +1, 0 and −1, the uncounted state at a charge of +1 misses being stable by 0.09 eV.", "The remaining notes are on the crystal's structure and ground state.", "The crystal's relaxation moved far from the starting structure.", "In our tests on crystals of molecules, so narrow a gap in r²SCAN+rVV10 was typically 25 to 40% narrower than HSE06's."], "on_the_method": {"known_error": "This sort of defect wasn't checked systematically, but donors' levels deeper than 0.1 eV were 0.4 eV from measured ones on average, and anion vacancies' 0.6 eV; formation energies were 0.5 eV off for Schottky and Frenkel pairs, nearly all in halides, and a like calculation of neutral oxygen vacancies was 0.8 eV off."}}, "run_times": {"this_property": ["Our DFT code, r²SCAN single point (12 atoms, 24 k-points): 11 s on 4 vCPUs (Intel Xeon).", "Our DFT code, r²SCAN single point (12 atoms, 120 k-points): 15 s on 16 vCPUs (Intel Xeon).", "Our DFT code, r²SCAN single point with band energies, 2 runs (12 atoms, 24 k-points): 10 s (bands at 38 k-points) and 11 s (bands at 77 k-points) on 16 vCPUs (Intel Xeon).", "Our DFT code, r²SCAN single point with band energies, 2 runs (12 atoms): 17 s (24 k-points, bands at 15 k-points) and 36 s (60 k-points, bands at 4 k-points) on 4 vCPUs (Intel Xeon).", "Our DFT code, HSE06 single point with band energies (12 atoms, 24 k-points, bands at 3 k-points): 4.4 min on 16 vCPUs (Intel Xeon).", "Our DFT code, r²SCAN DFPT Γ-point phonons, permittivity and Born charges with their ground state (12 atoms, 48 k-points, further k-points of its own for the field's response): 78 s on 16 vCPUs (Intel Xeon).", "pydefect, finite-size charge corrections, 36 runs: 1 to 3 s each on 4 vCPUs, summing to 74 s.", "Its runs, timed or not, include those on the perfect crystal, and any on an element, but not those behind its hull of competing phases."]}}